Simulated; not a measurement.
{"formula": "BaLaAuSeS2", "space_group": "Cmcm", "property": "point defect", "of": {"defect": "N on Se's site"}, "method": {"name": "HSE06 supercell at one k-point, with the atoms held where r²SCAN+rVV10 left them after a search in PBEsol, and corrected for its size", "program": "VASP 6.6.1, with our DFT code for the band gap and the permittivities, and pydefect 0.10.1 for the correction", "known_error": "Only two deep acceptors' levels were checked, which were 0.06 and 0.13 eV deeper than measured; it binds localised holes less deeply than our study in r²SCAN, by up to 2 eV in the widest gaps."}, "notes": ["Charges from +1 to −1 were calculated, in a supercell of 60 atoms whose images lie 10.9 Å apart. There, at one mean-value k-point, away from Γ, VASP relaxed ten defect structures with PBEsol, and then, with r²SCAN+rVV10, the best at each charge that the defect held. A relaxation stops, often at its first step in the second functional, once it is predicted to gain under 4 meV more in the first or 8 meV in the second, and that gain is counted. One that runs out of steps may have up to 50 meV left. The size correction (after Kumagai and Oba) uses a static permittivity of 12.2 to 19.1 by axis.", "Only the nearest neighbours are listed, so longer bonds may be left out.", "The remaining notes are on the crystal's structure and ground state.", "The gap in r²SCAN+rVV10 is typically 20 to 30% too narrow, by our tests."], "caution": "Some of these results are doubtful; see the notes after them.", "structure": {"cell": {"a": 4.231, "b": 13.939, "c": 10.941}, "sites": [["Ba", "4c", 0, 0.2414, 0.25], ["La", "4a", 0, 0, 0], ["Au", "4c", 0, 0.5334, 0.25], ["Se", "4c", 0, 0.9139, 0.25], ["S", "8f", 0, 0.3636, 0.5637]], "relaxed_in": "r²SCAN+rVV10", "starting_structure": "a calculated one from the Open Quantum Materials Database"}, "values": {"host_band_gap_eV": 2.43, "stable_charges": [0, -1], "transition_levels": [{"charges": "0/-1", "above_valence_band_eV": 0.54, "below_conduction_band_eV": 1.9}]}, "ground_state": {"method": "r²SCAN+rVV10", "program": "our DFT code", "energy_above_hull_meV_per_atom": 44, "magnetic_order": "none"}, "notes_on_the_results": {"notes": ["VASP then ran HSE06 on four of the defect's structures and on the perfect cell, with the atoms held. Those are the states that were stable in r²SCAN or might become so, and the hybrid hasn't tested any other charge. The valence-band top is the perfect cell's highest level, moved by r²SCAN's step from its k-point to the true top, and the gap of 2.4 eV is HSE06's by our DFT code. These values leave out spin–orbit coupling, which narrows the ground state's gap by 0.02 eV.", "As the Fermi level rises through the gap, the defect's charge goes from 0 to −1. (0/−1) lies 0.54 eV above the valence-band top and 1.90 eV below the conduction-band bottom. No positive state was found to be stable in the gap (though the crossing (+1/0) lies only 0.18 eV inside the valence band).", "Counting from the valence-band top, the study from r²SCAN+rVV10's energies, in the same gap, has (+1/0) unsettled at 0.03 eV; (0/−1) at 0.65 eV. That study's energy at a charge of 0 isn't plain r²SCAN's, whose self-interaction tends to spread a carrier. The trapped hole's energy is taken from its orbital, as calculated in the same structure without that carrier.", "At a charge of −1, it has 2 Au at 2.29 Å, 2 La at 2.63 Å and 2 Ba at 2.92 Å, where Se had 2 Au at 2.69 Å, 2 La at 2.99 Å and 2 Ba at 3.20 Å. At a charge of 0, with one unpaired electron and 57% of the atoms' spin on one N, it has 2 Au at 2.13 Å, 2 La at 2.87 to 2.91 Å and 2 Ba at 2.96 Å, where Se had 2 Au at 2.69 Å, 2 La at 2.99 Å and 2 Ba at 3.20 Å.", "With self-interaction taken out, the study in r²SCAN traps a hole 0.65 eV from the valence-band top, at a charge of 0. Methods can differ by half an eV or more on such a carrier, even on one structure.", "Much of the conduction-band bottom lies on La, whose 4f levels r²SCAN+rVV10 misplaces, so the defect's levels are less sure than usual.", "HSE06 often makes so wide a gap too narrow, by a few tenths of an eV or, in the widest, by over 2 eV, so levels may lie further from one edge or both than is given, and one just inside the true gap may be missed."]}, "run_times": {"this_property": ["Our DFT code, r²SCAN single point, 2 runs (12 atoms): 14 s (48 k-points) and 22 s (144 k-points) on 4 vCPUs (AMD EPYC).", "Our DFT code, r²SCAN single point with band energies (12 atoms, 48 k-points, bands at 52 k-points): 9 s on 16 vCPUs (AMD EPYC).", "Our DFT code, r²SCAN single point with band energies, 2 runs (12 atoms, 48 k-points, bands at 8 k-points): 10 to 19 s each on 4 vCPUs (AMD EPYC).", "Our DFT code, HSE06 single point with band energies (12 atoms, 48 k-points, bands at 2 k-points): 3.4 min on 16 vCPUs (AMD EPYC).", "Our DFT code, r²SCAN single point with band energies (12 atoms, 81 k-points, bands at 4 k-points): 12 s on 4 vCPUs (AMD EPYC).", "Our DFT code, r²SCAN DFPT Γ-point phonons, permittivity and Born charges with their ground state (12 atoms, 81 k-points, further k-points of its own for the field's response): 57 s on 16 vCPUs (AMD EPYC).", "pydefect, finite-size charge corrections, 16 runs: 2 to 4 s each on 4 vCPUs, summing to 45 s.", "Its runs, timed or not, include those on the perfect crystal, and the semilocal search for the defect's structures."]}}